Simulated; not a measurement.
{"formula": "La2Fe12P7", "space_group": "Pm", "property": "plasma frequency and Fermi velocity", "method": {"name": "r²SCAN", "program": "The DFT code and BoltzTraP2 26.3.1", "known_error": "In our tests on 28 metals, its plasma frequencies missed the measured ones by 13% in the median and were mostly too high, most of all in the magnets Fe and FeSn, at 1.7 and 2.6 times the measured."}, "notes": ["BoltzTraP2 interpolated the bands from 539 irreducible k-points. The sums over the Fermi surface are at 300 K, without spin–orbit coupling. The plasma frequency is Drude's, unscreened. All electrons are taken to have one mean free path λ, which isn't calculated. Correlations that make electrons heavier are left out.", "These are the figures of the magnetic order that is given, and can change much with that order.", "The remaining notes are on the crystal's structure and ground state.", "r²SCAN puts the magnetic metals Cr, Fe and Co too low in energy beside many of their compounds, so one that has been made can seem unstable, most of all where that element is among its competing phases.", "r²SCAN can give a metal moments that are too large, or that the real one lacks, and can choose the wrong order."], "caution": "The crystal's structure or ground state is in some doubt; see the notes after the results.", "structure": {"cell": {"a": 9.376, "b": 3.663, "c": 9.564, "beta": 119.26}, "sites": [["La", "1a", 0, 0, 0], ["La", "1b", 0.3311, 0.5, 0.6591], ["Fe", "1a", 0.0884, 0, 0.3731], ["Fe", "1a", 0.2852, 0, 0.8959], ["Fe", "1a", 0.3998, 0, 0.2158], ["Fe", "1a", 0.6202, 0, 0.703], ["Fe", "1a", 0.7697, 0, 0.172], ["Fe", "1a", 0.8194, 0, 0.6065], ["Fe", "1b", 0.0562, 0.5, 0.7612], ["Fe", "1b", 0.2352, 0.5, 0.2847], ["Fe", "1b", 0.5615, 0.5, 0.1395], ["Fe", "1b", 0.5835, 0.5, 0.4682], ["Fe", "1b", 0.708, 0.5, 0.9426], ["Fe", "1b", 0.8863, 0.5, 0.4253], ["P", "1a", 0.0689, 0, 0.6149], ["P", "1a", 0.3804, 0, 0.4457], ["P", "1a", 0.5528, 0, 0.9227], ["P", "1a", 0.6734, 0, 0.3416], ["P", "1b", 0.2693, 0.5, 0.0414], ["P", "1b", 0.7922, 0.5, 0.7446], ["P", "1b", 0.9382, 0.5, 0.2092]], "relaxed_in": "r²SCAN", "starting_structure": "a calculated one from the Alexandria database"}, "values": {"plasma_frequency_eV": 1.13, "rms_fermi_velocity_1e5_m_per_s": 1.17, "resistivity_times_mean_free_path_1e-16_ohm_m2": 49.3, "lowest_plasma_frequency_eV": 0.91, "highest_plasma_frequency_eV": 1.28, "resistivity_times_mean_free_path_along_best_axis_1e-16_ohm_m2": 38.2, "resistivity_times_mean_free_path_along_worst_axis_1e-16_ohm_m2": 71.3, "spin_polarisation_of_current_percent": 25}, "ground_state": {"method": "r²SCAN", "program": "dft", "energy_above_hull_meV_per_atom": 91, "magnetic_order": "ferrimagnetic"}, "notes_on_the_results": {"notes": ["The plasma frequency is 1.28 eV along b, 1.17 at 7° from a and 0.91 at 7° from the normal to the ab plane, with a root mean square of 1.13.", "The resistivity times λ is 38.2 × 10⁻¹⁶ Ω m² along b, 48.4 at 2° from a and 71.3 at 2° from the normal to the ab plane, with a harmonic mean of 49.3.", "The mean plasma frequency is 0.89 eV for the spin of the positive moments and 0.69 eV for the spin of the negative moments, which add in squares. In these sums the two spins have 0.25 and 0.23 states per eV and atom, with root-mean-square velocities of 1.28 and 1.04 × 10⁵ m/s. With one relaxation time, the current's spin polarisation is 25%, in favour of the spin of the positive moments.", "The remaining notes are on the crystal's structure and ground state.", "The crystal's relaxation began in space group P-6 with 21 atoms in the primitive cell, and didn't keep that symmetry.", "A non-collinear magnetic order, of which none was calculated, is likely to be lower."]}, "run_times": {"this_property": ["r²SCAN single point with band energies, 6 runs (21 atoms, 378 k-points, spin-polarised): from 3.4 min (bands at 80 k-points) to 5.5 min (bands at 269 k-points) on 16 vCPUs, summing to 26 min.", "BoltzTraP2, band interpolation and Boltzmann transport, 3 runs (21 atoms, 20 bands): from 6 s (80 irreducible k-points) to 6 s (539 irreducible k-points) on 4 vCPUs (AMD EPYC), summing to 18 s.", "Together these used 7.0 vCPU-hours."]}}